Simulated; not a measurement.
{"formula": "C10H16ClNO", "space_group": "P2_1", "property": "Bader charges", "method": {"name": "r²SCAN+rVV10, with Bader's analysis of the density", "program": "our DFT code", "known_error": "In our tests on over 100 crystals, our DFT code's and VASP's mean charges of an element differed by 0.01 e in the median, and by about 0.3 e at most, in perchlorates, where our DFT code's match a calculation with all the electrons."}, "notes": ["Sites are numbered by element in the order of the structure's list, and are given only where an element's atoms differ by 0.05 e or more.", "A Bader charge is not an oxidation state: in a salt it's usually smaller, and in an alloy it also counts how the atoms share the space.", "Our own script averages the atoms' charges, and gives any maximum of the density on a bond between two like atoms of a non-metal or metalloid to those atoms.", "The remaining notes are on the crystal's structure and ground state.", "In a crystal of molecules, the gap in r²SCAN+rVV10 was typically 35 to 45% narrower than by G₀W₀ in our tests."], "structure": {"cell": {"a": 7.135, "b": 6.122, "c": 12.126, "beta": 101.09}, "sites": [["C", "2a", 0.0438, 0, 0.3112], ["C", "2a", 0.1649, 0.3173, 0.9899], ["C", "2a", 0.2114, 0.6071, 0.456], ["C", "2a", 0.1972, 0.1623, 0.9119], ["C", "2a", 0.2235, 0.2769, 0.1043], ["C", "2a", 0.2277, 0.8812, 0.3041], ["C", "2a", 0.288, 0.9667, 0.9483], ["C", "2a", 0.3143, 0.0816, 0.1412], ["C", "2a", 0.3463, 0.9265, 0.0624], ["C", "2a", 0.3757, 0.0287, 0.2645], ["H", "2a", 0.015, 0.5742, 0.7698], ["H", "2a", 0.0715, 0.1299, 0.3736], ["H", "2a", 0.0633, 0.3895, 0.667], ["H", "2a", 0.0666, 0.6579, 0.4591], ["H", "2a", 0.0941, 0.4703, 0.9628], ["H", "2a", 0.1567, 0.193, 0.8225], ["H", "2a", 0.1983, 0.3971, 0.1655], ["H", "2a", 0.2102, 0.4711, 0.3982], ["H", "2a", 0.2011, 0.7409, 0.2474], ["H", "2a", 0.2859, 0.5598, 0.5395], ["H", "2a", 0.3288, 0.9143, 0.4774], ["H", "2a", 0.3155, 0.847, 0.8873], ["H", "2a", 0.4187, 0.7747, 0.0905], ["H", "2a", 0.4537, 0.7362, 0.4128], ["H", "2a", 0.5, 0.3076, 0.3236], ["H", "2a", 0.5102, 0.9362, 0.2749], ["O", "2a", 0.3966, 0.2119, 0.3369], ["N", "2a", 0.3171, 0.7913, 0.4172], ["Cl", "2a", 0.3058, 0.0734, 0.6306]], "relaxed_in": "r²SCAN+rVV10", "starting_structure": "a measured one from the Crystallography Open Database"}, "values": {"mean_charges_e": {"C": 0.08, "H": 0.14, "O": -1.19, "N": -1.11, "Cl": -0.76}, "charges_of_unlike_sites_e": {"C1": -0.04, "C2": -0.04, "C3": 0.25, "C4": -0.05, "C5": -0.05, "C6": 0.3, "C7": -0.04, "C8": -0.05, "C9": -0.05, "C10": 0.55, "H1": 0.04, "H2": 0.04, "H3": 0.05, "H4": 0.08, "H5": 0.06, "H6": 0.06, "H7": 0.04, "H8": 0.09, "H9": 0.04, "H10": 0.06, "H11": 0.48, "H12": 0.05, "H13": 0.06, "H14": 0.47, "H15": 0.6, "H16": 0.04}, "mean_basin_volumes_Å3": {"C": 10.2, "H": 5.8, "O": 15.1, "N": 10.2, "Cl": 34.8}}, "ground_state": {"method": "r²SCAN+rVV10", "program": "our DFT code", "energy_above_hull_meV_per_atom": 128, "magnetic_order": "none"}, "notes_on_the_results": {"notes": ["The basins leave out 2% of the cell, where the density is under 0.001 electrons per bohr³."]}, "run_times": {"this_property": ["Our DFT code, r²SCAN+rVV10 single point with Bader charges (58 atoms, 90 k-points): 35 s on 16 vCPUs (AMD EPYC)."]}}